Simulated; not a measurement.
{"formula": "Ca2NH", "space_group": "Fd-3m", "property": "band gap", "method": {"name": "HSE06, without phonons or spin–orbit coupling, but for the values that name the coupling", "program": "dft", "known_error": "In our tests on 150 semiconductors to which it gave 1 to 4 eV, HSE06 missed the measured gap by 0.3 eV on average, and was up to about 1 eV too narrow in ionic ones."}, "structure": {"origin_choice": 2, "cell": {"a": 10.061}, "sites": [["Ca", "32e", 0.238, 0.238, 0.238], ["N", "16c", 0, 0, 0], ["H", "16d", 0.5, 0.5, 0.5]], "relaxed_in": "r²SCAN", "starting_structure": "a measured one, of the deuterated compound, from the Crystallography Open Database"}, "values": {"band_gap_eV": 2.44, "gap_type": "indirect", "valence_top_at": "L", "conduction_bottom_at": "Γ", "least_direct_gap_eV": 2.47, "least_direct_gap_at": "Γ", "band_gap_with_spin_orbit_eV": 2.44}, "ground_state": {"method": "r²SCAN", "program": "dft", "energy_above_hull_meV_per_atom": 0, "band_gap_eV": 1.92, "magnetic_order": "none"}, "notes_on_the_results": {"notes": ["Spin–orbit coupling doesn't change the gap in r²SCAN on this structure, and so is taken not to change HSE06's."]}, "run_times": {"this_property": ["HSE06 single point (16 atoms, 4×4×4 k-mesh): 10 s on 16 vCPUs (AMD EPYC).", "r²SCAN+SOC single point with band energies (16 atoms, 4×4×4 k-mesh, with a search for the band edges over many further k-points): 8 s on 16 vCPUs (AMD EPYC).", "Together these used 4.8 vCPU-minutes.", "Of these, the runs added for a study of the band edges with spin–orbit coupling (methods run: r²SCAN+SOC) used 2.1 vCPU-minutes.", "A calculation may also rest on runs that weren't added for it."]}}